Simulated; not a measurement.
{"formula": "La2CoIrN", "space_group": "P4/mmm", "property": "orbital make-up of the electronic states", "method": {"name": "r²SCAN, with Löwdin's projections of the states", "program": "our DFT code", "known_error": "In our tests on 61 crystals, our DFT code and VASP agreed within 0.05 eV on a centre and 1 point on a share nine times in ten, but another choice of orbitals often changes a share by 10 to 60% of itself, and typically moves a centre by 0.1 eV, or by 0.3 for an early metal's d and 0.7 for a metal's p."}, "notes": ["Our DFT code projects the states on free atoms' orbitals, made orthogonal by Löwdin's method, and our own script averages over energy, so counts and shares are approximate.", "A shell's centre is the mean energy of the middle 80% of its filled states, over all its element's atoms, and its marks are the means around their 10% and 90% points. Its count includes its share of the bonds, so a formally empty shell has one too.", "What a shell has below the lowest energy that is counted, as in the 2s bands of N, O and F, is left out, so its count can be short.", "Energies are from the Fermi level, and states are counted down to −12 eV. A shell may have gaps between its marks, so its centre is a mean and needn't be a level. Weight in a distant band can pull a mark far out, and the centre too.", "Densities of states are of both spins, and are converged to about 5%, except beside narrow peaks and in dips. Those at the Fermi level are averaged over about 0.1 eV, so beside a steep edge they take in its tail.", "The rest of the states lies in shells that aren't named, such as most elements' outer s, or in no orbital, as between the atoms. Most metals' empty p shells aren't projected on, so their neighbours' counts and shares take in part of that weight.", "The d shell of La is wide enough to take in part of the neighbours' states, so its weight in the filled states and at the Fermi level can be too high.", "The f shell of La is empty in the free atom, so its count is mixed in from other states, and its weight in the filled states and at the Fermi level depends much on the projection.", "These states are calculated without spin–orbit coupling, which would split Ir 5d.", "The remaining notes are on the crystal's structure and ground state.", "r²SCAN can give a metal moments that are too large, or that the real one lacks, and can choose the wrong order.", "r²SCAN puts the magnetic metals Cr, Fe and Co too low in energy beside many of their compounds, so this crystal's energy above the hull may be too high."], "structure": {"cell": {"a": 5.149, "c": 3.658}, "sites": [["La", "2e", 0, 0.5, 0.5], ["Co", "1a", 0, 0, 0], ["Ir", "1c", 0.5, 0.5, 0], ["N", "1b", 0, 0, 0.5]], "relaxed_in": "r²SCAN", "starting_structure": "a calculated one from the Alexandria database"}, "values": {"filled_shells": {"La 5d": {"electrons_per_atom": 2.0, "centre_eV": -2.62, "lower_mark_eV": -4.5, "upper_mark_eV": -0.8}, "La 4f": {"electrons_per_atom": 0.2, "centre_eV": -1.99, "lower_mark_eV": -4.0, "upper_mark_eV": -0.6}, "Co 3d": {"electrons_per_atom": 7.5, "centre_eV": -2.45, "lower_mark_eV": -4.6, "upper_mark_eV": -0.8}, "Ir 5d": {"electrons_per_atom": 8.1, "centre_eV": -2.05, "lower_mark_eV": -2.9, "upper_mark_eV": -1.1}, "N 2p": {"electrons_per_atom": 4.1, "centre_eV": -4.09, "lower_mark_eV": -6.1, "upper_mark_eV": -1.5}}, "states_at_the_fermi_level_per_eV_per_atom": 0.36, "mean_states_per_eV_per_atom_in_ranges_from_the_fermi_level": {"−1.5 to 0 eV": 0.69, "−0.3 to 0 eV": 0.3, "0 to 0.3 eV": 0.44, "0 to 1.5 eV": 0.67}, "shares_at_the_fermi_level_percent": {"Co 3d": 40, "Ir 5d": 20, "La 5d": 20, "N 2p": 5, "La 4f": 4, "the rest": 12}, "states_at_the_fermi_level_per_eV_per_atom_of_its_element": {"La 5d": 0.17, "La 4f": 0.034, "Co 3d": 0.72, "Ir 5d": 0.35, "N 2p": 0.091}}, "ground_state": {"method": "r²SCAN", "program": "our DFT code", "energy_above_hull_meV_per_atom": 177, "magnetic_order": "antiferromagnetic"}, "notes_on_the_results": {"notes": ["Within 1.5 eV of the Fermi level the density of states, per eV and atom and averaged over about 0.1 eV, is highest (1.76) at the lower end of that range. Within 1.5 eV of the Fermi level it is lowest (0.28) at −0.20 eV."]}, "run_times": {"this_property": ["Our DFT code, r²SCAN single point with density of states (10 atoms, 250 k-points, 1,458-point k-mesh for the density of states, spin-polarised): 37 s on 16 vCPUs (Intel Xeon)."]}}